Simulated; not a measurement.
{"property": "core-level binding energies and their shifts (XPS)", "surface": "bare W(110)", "species": "What this step leaves on the surface.", "step": "Ligand's decomposition on a metal, on bare W(110): first NMe₂ is adsorbed alone; and in this step it breaks at its N–C bond", "equation": "NMe₂* → NMe* + CH₃*", "notation": "A star marks what is bound to the surface.", "molecules": ["HNMe₂, dimethylamine"], "structure_from": "r²SCAN+rVV10 in our DFT code relaxed it, after a search with a learned potential. In that functional the step's energy is -1.74 eV, where a negative one is downhill. That doesn't show that the step occurs, and the product may have lower forms.", "series": ["Core levels after a step on several surfaces: first NMe₂ is adsorbed alone; and in this step it breaks at its N–C bond, changing the surface"], "slab": "The slab was cut from the bulk crystal, with 4 atomic layers. The lowest 2 are held at the bulk's places. Here its cell has 64 W, 2 C, N and 6 H in all, on 1.13 nm², which makes 0.88 of the added species per nm².", "definition": "A binding energy is the energy that takes one electron out of that atom's core shell, with the other electrons relaxed and the nuclei held, as in the main line of an X-ray photoelectron spectrum (XPS). It counts from the Fermi level. For a shift from a gas, the clean face's work function is added. A shift is this line less the other, so that a positive one is a higher binding energy. Its initial-state part is the change in the depth of the shell's Kohn–Sham level without a hole, and its final-state part is the rest, which is negative where the hole is better screened. Satellites, multiplets and vibrations are left out.", "method": "Plane-wave PAW DFT in VASP 6.6.1, in r²SCAN, RPBE and PBEsol, all on that one structure, with a cutoff of 450 eV, real-space projectors, Gaussian smearing of 0.15 eV, a Γ-centred 3×3 mesh, and the Coulomb kernel cut off across the vacuum. The PAW files are W_sv_GW, C, N_GW and H. Each energy is the difference of two self-consistent total energies, with and without the hole (ΔSCF). The hole is spherical and has no spin, and the rest of the core is frozen. The runs have no spin. The electron goes to the Fermi level. Our own classical correction, for a charge and its mirror image with the calculated dipole, takes out the repulsion of the hole's periodic images. Charges are Bader's, from critic2, and count the hole's own. They're only a rough guide to a shift, since a hole makes its atom's basin swell, and the border between two atoms of one element moves easily. So a species' gain of Bader electrons overstates what the hole draws from the slab, most of all where its atom is bonded to the surface. A bond here is a distance within about 0.4 Å of the sum of two covalent radii.", "scale": "The calculation gives only differences, so each functional is made to match one measured line of each element, which no shift depends on: N 1s at 405.52 eV in NH3 gas (as given by Jana and Herbert, 2023); C 1s at 290.84 eV in CH4 gas (as given by Wang and Chong, 2025); W 4f7/2 at 31.4 eV from the Fermi level in tungsten (as given by the X-Ray Data Booklet).", "known_errors": "Our lab check was on faces of metals, clean and with atoms or small molecules. r²SCAN missed 19 measured shifts of the substrate's own top atoms by 0.07 eV on average, or 20% of their mean size (RPBE by 0.06 eV and PBEsol by 0.06 eV), and by 0.1 at most, and had the right sign in 15 of the 15 of 0.2 eV or more. It missed 34 binding energies by 0.20 eV on average, or 0.05% (RPBE by 0.26 eV and PBEsol by 0.27 eV), and by 0.7 at most. In a change of those from one species or surface to another it missed by 0.29 eV, or 23% of the changes' mean size. That met our own marks. It had no case like this one, with such a species on this sort of substrate, so these values' errors may be larger. On the molecules by which we chose the PAW files, r²SCAN's shifts differed on average from those of all-electron PySCF, whose whole core relaxes, by 0.04 eV for N (1%; 8 molecules; 0.02 eV in the final-state part alone), 0.05 eV for C (1%; 10 molecules; 0.03 eV in the final-state part alone) and 0.07 eV for W (1%; 4 molecules; 0.03 eV in the final-state part alone). In tests on Al, Cu or Ru, a line moved by 0.02 eV on average and 0.07 at most with the holes twice as far apart, at the same coverage (6 holes, in PBEsol); by 0.01 eV on average and 0.02 at most with a finer k-mesh (6 holes, in PBEsol); by 0.04 eV on average and 0.14 at most with a cutoff of 600 eV and exact projectors (6 holes, in r²SCAN). At the top of a tall species the holes' distance moved one by 0.11 eV. No thicker slab of a metal was tested. No shift of a surface species from a free molecule was checked against measurements, and such a one also has the error of the face's vacuum level. The lines are for this coverage, and include the field of the species in the other cells. In three PBEsol tests outside metals, a quarter of the coverage moved a line by 0.14 to 0.37 eV, or 14 to 27% of the species' change to the vacuum level. A line also depends on its structure: bonds 0.02 Å shorter moved one molecule's Hf 4f by 0.22 eV.", "substrate": {"about": "Its own lines are of a hole in a supercell of 64 atoms of the bulk crystal, at the slab's calculated lattice. The scales' crystals have lattices of their own, so even a pure metal's line can differ a little from the one that sets its scale.", "binding_energy_eV": {"W 4f7/2": {"r²SCAN": 31.39, "RPBE": 31.39, "PBEsol": 31.39}}, "clean_face's_work_function_eV": {"r²SCAN": 4.92, "RPBE": 4.68, "PBEsol": 4.92}, "work_function_with_the_species_in_r²SCAN_eV": 4.36}, "lines": [{"line": "N 1s", "atom": "N1", "which_is": "N in CH3N, bonded to C, and to 3 W of the surface", "atoms_like_it_with_itself": 1, "bond_lengths_ang": {"C": [1.47], "surface W": [2.09, 2.11, 2.11]}, "height_over_the_clean_face's_outermost_heavy_atom_ang": 1.3, "binding_energy_eV": {"r²SCAN": 397.48, "RPBE": 397.58, "PBEsol": 397.76}, "shifts": [{"from": "free HNMe2's N bonded to H and 2 C", "eV": {"r²SCAN": -2.47, "RPBE": -2.58, "PBEsol": -2.28}, "initial-state_part_in_r²SCAN_eV": 1.89, "final-state_part_in_r²SCAN_eV": -4.36}], "in_r²SCAN": {"bader_charge_without_and_with_the_hole_e": [-1.39, -1.28], "species'_gain_of_bader_electrons_with_the_hole": 0.72, "correction_for_the_hole's_images_already_included_eV": 0.0}}, {"line": "C 1s", "atom": "C2", "which_is": "C in CH3, bonded to 3 H, and to 3 W of the surface", "atoms_like_it_with_itself": 1, "bond_lengths_ang": {"H": [1.11, 1.13, 1.13], "surface W": [2.26, 2.43, 2.44]}, "height_over_the_clean_face's_outermost_heavy_atom_ang": 1.7, "binding_energy_eV": {"r²SCAN": 284.48, "RPBE": 284.53, "PBEsol": 284.58}, "shifts": [{"from": "free HNMe2's C bonded to 3 H and N", "eV": {"r²SCAN": -2.01, "RPBE": -2.14, "PBEsol": -1.92}, "initial-state_part_in_r²SCAN_eV": 1.7, "final-state_part_in_r²SCAN_eV": -3.71}], "in_r²SCAN": {"bader_charge_without_and_with_the_hole_e": [-0.58, -1.29], "species'_gain_of_bader_electrons_with_the_hole": 0.62, "correction_for_the_hole's_images_already_included_eV": -0.01}}, {"line": "C 1s", "atom": "C3", "which_is": "C in CH3N, bonded to 3 H and N", "atoms_like_it_with_itself": 1, "bond_lengths_ang": {"H": [1.09, 1.09, 1.09], "N": [1.47]}, "height_over_the_clean_face's_outermost_heavy_atom_ang": 2.8, "binding_energy_eV": {"r²SCAN": 285.22, "RPBE": 285.24, "PBEsol": 285.19}, "shifts": [{"from": "free HNMe2's C bonded to 3 H and N", "eV": {"r²SCAN": -1.26, "RPBE": -1.43, "PBEsol": -1.3}, "initial-state_part_in_r²SCAN_eV": 1.35, "final-state_part_in_r²SCAN_eV": -2.61}], "in_r²SCAN": {"bader_charge_without_and_with_the_hole_e": [0.29, -0.76], "species'_gain_of_bader_electrons_with_the_hole": 0.53, "correction_for_the_hole's_images_already_included_eV": -0.04}}, {"line": "W 4f7/2", "atom": "W4", "which_is": "surface W bonded to H and 10 W, and to C of the species", "atoms_like_it_with_itself": 2, "bond_lengths_ang": {"H": [2.19], "W": "2.70 to 3.16", "species C": [2.44]}, "height_over_the_clean_face's_outermost_heavy_atom_ang": 0.0, "binding_energy_eV": {"r²SCAN": 31.24, "RPBE": 31.24, "PBEsol": 31.24}, "shifts": [{"from": "the substrate's own line", "eV": {"r²SCAN": -0.15, "RPBE": -0.15, "PBEsol": -0.15}, "initial-state_part_in_r²SCAN_eV": 0.03, "final-state_part_in_r²SCAN_eV": -0.18}], "in_r²SCAN": {"bader_charge_without_and_with_the_hole_e": [0.11, -0.46], "correction_for_the_hole's_images_already_included_eV": 0.0}}, {"line": "W 4f7/2", "atom": "W5", "which_is": "surface W bonded to 10 W, and to N of the species", "atoms_like_it_with_itself": 3, "bond_lengths_ang": {"W": "2.71 to 3.16", "species N": [2.11]}, "height_over_the_clean_face's_outermost_heavy_atom_ang": 0.0, "binding_energy_eV": {"r²SCAN": 31.35, "RPBE": 31.33, "PBEsol": 31.34}, "shifts": [{"from": "the substrate's own line", "eV": {"r²SCAN": -0.04, "RPBE": -0.06, "PBEsol": -0.06}, "initial-state_part_in_r²SCAN_eV": 0.12, "final-state_part_in_r²SCAN_eV": -0.16}], "in_r²SCAN": {"bader_charge_without_and_with_the_hole_e": [0.27, -0.3], "range_of_the_like_atoms'_initial-state_shifts_from_this_one_eV": [-0.16, 0.0], "correction_for_the_hole's_images_already_included_eV": 0.0}}, {"line": "W 4f7/2", "atom": "W6", "which_is": "surface W bonded to 10 W, and to C of the species", "atoms_like_it_with_itself": 1, "bond_lengths_ang": {"W": "2.69 to 3.15", "species C": [2.26]}, "height_over_the_clean_face's_outermost_heavy_atom_ang": 0.0, "binding_energy_eV": {"r²SCAN": 31.21, "RPBE": 31.21, "PBEsol": 31.22}, "shifts": [{"from": "the substrate's own line", "eV": {"r²SCAN": -0.18, "RPBE": -0.18, "PBEsol": -0.17}, "initial-state_part_in_r²SCAN_eV": -0.02, "final-state_part_in_r²SCAN_eV": -0.16}], "in_r²SCAN": {"bader_charge_without_and_with_the_hole_e": [0.28, -0.3], "correction_for_the_hole's_images_already_included_eV": 0.0}}], "agreement_of_the_functionals": {"shifts_whose_sign_they_agree_on": 5, "shifts_whose_sign_they_disagree_on": 0, "other_shifts_within_0.1_eV_of_zero_in_one_or_more": 1, "their_mean_span": "0.12 eV, or 12% of the shifts' mean size"}, "clean_face's_top_atoms'_binding_energies_in_r²SCAN_eV": ["W bonded to 10 W, 0.0 Å deep: 31.16", "W bonded to 14 W, 2.2 Å deep: 31.40"], "structure": {"about": "In Å, with z along the outward normal. The atoms with lines are numbered, and the rest of the species and the slab's nearest atoms follow.", "cell_ang": [[10.951, 0.0, 0.0], [-3.65, 10.325, 0.0], [0.0, 0.0, 20.0]], "atoms": ["N1 0.00 0.00 0.00", "C2 -3.57 2.52 0.45", "C3 -0.02 0.02 1.47", "W4 -3.26 4.23 -1.26", "W5 0.40 1.65 -1.25", "W6 -2.37 1.68 -1.28", "H 0.95 0.34 1.85", "H -0.79 0.70 1.84", "H -0.23 -0.99 1.85", "H -3.54 3.58 0.81", "H -2.83 1.99 1.08", "H -4.56 2.14 0.81", "W 1.36 -0.96 -1.26", "W -1.43 -0.93 -1.24", "W -5.08 1.66 -1.26", "W -1.41 2.94 -3.45", "W -3.25 0.35 -3.45", "W -4.15 2.93 -3.45", "W -0.50 0.35 -3.44", "W -0.50 4.21 -1.30", "W -4.16 6.79 -1.31", "W -2.33 5.53 -3.47", "W 1.32 2.95 -3.48", "W 3.16 1.66 -1.31", "W -6.04 4.27 -1.31", "W -5.06 5.52 -3.46", "W 2.23 0.36 -3.45", "W 2.21 4.22 -1.30", "W -4.13 -0.94 -1.30", "W -1.44 6.80 -1.30"]}, "run_times": ["the ground state of a slab in VASP, in PBEsol and then RPBE and then r²SCAN (73 atoms): 4,848 s on 16 vCPUs (AMD EPYC).", "a core hole of a slab in VASP, in PBEsol and then RPBE and then r²SCAN, 6 runs (73 atoms): 2,967 to 9,886 s each on 16 vCPUs (AMD EPYC, Intel Xeon)."]}